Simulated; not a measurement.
{"formula": "MnSe3O9", "space_group": "Cc", "property": "band gap and magnetic moments under pressure", "method": {"name": "r²SCAN+U (U = 1.7 eV on Mn), from cells of slightly less and more volume with the shape and atoms relaxed, at 0 K", "program": "dft", "known_error": "In our tests of r²SCAN on nine mostly stiff crystals without moments, the gap's dE/d ln V was on average 1.0 eV from the measured one and its dE/dP 7 meV per GPa, though a soft crystal's error per GPa can be many times that, and those tests say nothing of a magnet's slopes."}, "notes": ["The remaining notes are on the crystal's structure and ground state.", "In our tests on oxides of divalent Mn or Ni, the gap in r²SCAN with a U was mostly too narrow, by up to 1.8 eV.", "r²SCAN+U can choose the wrong magnetic order, or give one to a crystal that really has none."], "caution": "Some of these results are doubtful; see the notes after them.", "values": {"gap_slope_with_pressure_meV_per_GPa": null, "gap_slope_with_log_volume_eV": null, "least_direct_gap_slope_with_log_volume_eV": null, "log_moment_slope_with_log_volume": null, "hydrostatic_bulk_modulus_GPa": null}, "structure": {"cell": {"a": 13.895, "b": 7.491, "c": 9.715, "beta": 125.8}, "sites": [["Mn", "4a", 0, 0.1983, 0], ["Se", "4a", 0.1374, 0.4302, 0.8209], ["Se", "4a", 0.2675, 0.0062, 0.7844], ["Se", "4a", 0.3542, 0.3526, 0.7009], ["O", "4a", 0.0486, 0.3294, 0.8536], ["O", "4a", 0.0577, 0.4294, 0.1656], ["O", "4a", 0.1357, -0.0028, 0.1055], ["O", "4a", 0.2138, 0.3748, 0.537], ["O", "4a", 0.2773, 0.1175, 0.9327], ["O", "4a", 0.3263, 0.1913, 0.3306], ["O", "4a", 0.3645, 0.1211, 0.7422], ["O", "4a", 0.383, 0.4584, 0.8662], ["O", "4a", 0.4528, 0.3901, 0.6667]], "relaxed_in": "r²SCAN+U (U = 1.7 eV on Mn)", "starting_structure": "a calculated one from the Alexandria database"}, "ground_state": {"method": "r²SCAN+U", "program": "dft", "energy_above_hull_meV_per_atom": 116, "band_gap_eV": 2.24, "magnetic_order": "antiferromagnetic"}, "notes_on_the_results": {"notes": ["Under pressure the cell has a strain that costs next to nothing, so no slope is given.", "Its elastic constants didn't settle whether the structure is mechanically stable, and these results are for it with its symmetry kept."]}, "run_times": {"this_property": ["r²SCAN+U relaxation in a fixed cell, 7 runs (52 atoms, 60 k-points, spin-polarised): from 7.0 min (6 steps) to 12 min (11 steps) on 16 vCPUs (AMD EPYC), summing to 72 min."]}}